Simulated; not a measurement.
{"property": "capture of carriers at a defect's level", "host": "4H-SiC", "formula": "SiC", "space_group": "P6_3mc", "defect": "Si on a site of C next to Si on a site of C", "symbol": "Si_C–Si_C", "level": "(+1/0)", "lies_on": "the hexagonal site of C and the quasi-cubic site of C", "method": "Every value is calculated by DFT, and not measured, in our plane-wave PAW DFT code. Each is under its method's name: the screened hybrid HSE06; DD-r²SCAN, which is r²SCAN with a share of 1/ε∞ = 0.151 of unscreened exact exchange; the middle-range hybrid HISS; or plain r²SCAN, whose gap is too narrow. The cell has 160 sites, on r²SCAN's lattice, with a shifted 2×2×2 k-mesh and smooth cutoffs centred on 390 eV (HSE06, DD-r²SCAN, HISS and r²SCAN). Each charge's start came from a search of many sites, shapes and spins in r²SCAN and HSE06, on an earlier build. HSE06 relaxed those starts. To find two states that a downhill path joins, one charge's structure is then given the other charge and relaxed. Each method relaxed both states at those spins, and followed each along the line through the minima, with closed shells kept unpolarised. Lower electronic states were searched for at both minima's structures, and not at the other points. The points take a looser SCF tolerance than the default, which moved a test's energy by under 0.2 meV. Where the carrier leaves its orbital on the defect, the difference of the two curves is extended as a straight line. Levels have Kumagai and Oba's correction (Phys. Rev. B 89, 195205), and count from that method's own band edges. The ions beyond the cell are added, as a second vibration that a point charge displaces, to the relaxation energies, Huang–Rhys factors, light, barriers and cross-sections. Cross-sections follow Alkauskas, Yan and Van de Walle (Phys. Rev. B 90, 075202), on each method's anharmonic curves. All take HSE06's electron–phonon coupling with the bands within 26 meV of the edge, uncorrected for the cell's charge, and a point charge's Sommerfeld factor at HSE06's harmonic mean mass. That analysis is by our own code. There is no spin–orbit coupling, dispersion term, vibrational entropy or narrowing of the gap by vibrations.", "lab_check": {"result": "This kind missed most of the marks that were set before it was compared with measurements. Only its levels passed. The figures are HSE06's, mostly for Si, Ge and GaN, and no gate oxide or silicon nitride was checked.", "levels": "Passed in HSE06 and DD-r²SCAN, and missed in the other two. 55 of 57 were found, and missed by 0.13 eV on average (10% of the gap), and by up to 0.67. DD-r²SCAN's missed by 0.13, HISS's by 0.18 and r²SCAN's by 0.28. Differences within a host missed by 0.14 eV, which is 90% of their mean size, though those over 0.2 eV had the right sign in 93% of pairs. The only three in oxides (Ga₂O₃ and ZnO) were all about 0.4 eV too shallow (34 to 71% of their depth). HSE06's gaps of GaN and AlN are 8% too narrow, and the other hybrids' 5 to 16% too wide. Oxides' gaps may be further off.", "relaxation_energies": "Missed. 20 were too large by 0.17 eV on average (53% of the measured mean), as an offset and not a factor, and the other hybrids' were larger still. In GaN about 0.07 eV of that comes from how the measured ones are defined. Changes within a host were good to 28%, and those over 0.1 eV had the right sign in 96% of pairs. Ten phonon energies were 37% too low, largely as they leave out the ions beyond the cell.", "light": "Missed. All 16 energies were too low, by 0.45 eV on average (17%; DD-r²SCAN's missed by 12% and HISS's by 11%) and by up to 1.3 in ZnO, though changes over 0.2 eV within a host all had the right sign. Ten widths in GaN were within 11% on average, but their order was unreliable.", "cross_sections": "Missed badly. 30 of 44 got a value. The 16 that release under three times their relaxation energy were off by a median factor of 10, and by up to 10⁵. The other 14 were off by a median factor of about 6,000, and by up to 10¹⁰ or more, nearly all too low, as were all 7 at attractive centres.", "barriers": "Missed. The cross-sections' own had a value for only 11, which missed by 0.02 eV on average, or as much as their size. Of the 16 classical barriers on the curves, 8 were under 0.1 eV, and the rest were 0.12 to 2.3 eV. So a high barrier or a small cross-section here doesn't show that the real capture is slow."}, "known_error": "A random sample, of 69 levels of 25 defects, was repeated in HSE06 in a cell about twice as large, at one k-point. In gaps over 2 eV the levels moved by 0.3% of the gap on average, the relaxation energies by 1.5% of their mean and the barriers by 5% of theirs. In narrower gaps those were 1.3%, 7% and 27%, the last mostly in a few cases. Cross-sections typically moved under twofold, but at worst by over 10⁵ (in Ge). By the later, fuller set of those repeats, about one in nine distances between the minima, and one in seven Huang–Rhys factors, moved by 10% or more. Searching 26 crossings in all coordinates changed their barriers by about 20% of their mean, and lowered 5 by over 0.1 eV. In a small cell, VASP's HSE06 repeated 172 sums of the two relaxation energies to 0.3% of their mean in the wider gaps, and to 0.5% in the narrower. In one more it ended in another electronic state, and was 55% higher. A barrier that rests on an extended curve is rough. Searching 61 defects again, with three times the random moves, found a lower state at 7 of their 183 stable charges (4%).", "definitions": "Q is the mass-weighted distance along the straight line from the higher charge's minimum (x = 0) to the lower's (x = 1). A charge's relaxation energy is its energy at the other's structure above its own minimum. Its phonon energy is from the cell's curvature along Q about that minimum, and its Huang–Rhys factor counts the phonons in its relaxation. A barrier on the curves is the least classical energy at which the two states meet, with the carrier at its band's edge. Tunnelling or a crossing off the line can make a real activation energy far lower, and a repulsive centre's field adds to it. Marcus's is (released − λ)²/4λ, for the mean relaxation energy λ, where the two are within twofold. A capture is inverted if it releases more than the final charge's relaxation energy. Light's energies are vertical ones, between the level and that band's edge. They're given where they lie in the gap and both charges keep the carrier on the defect, and don't show that it glows. A width is at half height, for a Gaussian. It takes one vibration along the line for all those in the cell, and so is narrower than they would give wherever soft and stiff ones both take part. A cross-section is for direct capture by many phonons alone, into one final structure, and is the coefficient over √(3kT/m), with the density-of-states mass. It leaves out capture through excited or hydrogen-like states, other vibrations, Auger capture and light, so a real one can be far larger. The carrier is taken to be in its band, though many oxides trap holes by themselves. A host's atom between the sites, with an empty site beside it, has sometimes just swung aside by about 1 Å, with its bonds whole. A small v is a vacancy.", "notes_with_values_in_HSE06_unless_they_name_another_method": ["Some of these results are doubtful; see the notes after them."], "band_gap_eV": {"HSE06": 3.14, "DD-r²SCAN": 3.5, "HISS": 3.68, "r²SCAN": 2.61}, "level_above_valence_band_eV": {"HSE06": 0.95, "DD-r²SCAN": 1.08, "HISS": 1.14, "r²SCAN": 0.65}, "distance_between_the_minima_u½Å": {"HSE06": 1.26, "DD-r²SCAN": 1.23, "HISS": 1.28, "r²SCAN": 1.14}, "longest_move_of_an_atom_Å": {"HSE06": 0.11, "DD-r²SCAN": 0.11, "HISS": 0.11, "r²SCAN": 0.1}, "part_of_each_relaxation_energy_from_ions_beyond_the_cell_eV": 0.09, "states": [{"charge": 1, "net_spin_μB": 1, "structure_in_HSE06": "One Si lies on a 4-fold site of C, with 4 Si at 2.16 to 2.24 Å. One Si lies on a 4-fold site of C, with 4 Si at 2.16 to 2.19 Å. Those two atoms are 2.88 Å apart.", "relaxation_energy_eV": {"HSE06": 0.35, "DD-r²SCAN": 0.35, "HISS": 0.39, "r²SCAN": 0.3}, "phonon_energy_meV": {"HSE06": 37, "DD-r²SCAN": 38, "HISS": 40, "r²SCAN": 38}, "Huang_Rhys_factor": {"HSE06": 7.7, "DD-r²SCAN": 7.6, "HISS": 8.4, "r²SCAN": 6.5}}, {"charge": 0, "net_spin_μB": 0, "structure_in_HSE06": "One Si lies on a 4-fold site of C, with 4 Si at 2.15 to 2.16 Å. One Si lies on a 4-fold site of C, with 4 Si at 2.15 to 2.16 Å. Those two atoms are 3.08 Å apart.", "relaxation_energy_eV": {"HSE06": 0.38, "DD-r²SCAN": 0.39, "HISS": 0.43, "r²SCAN": 0.34}, "phonon_energy_meV": {"HSE06": 40, "DD-r²SCAN": 41, "HISS": 42, "r²SCAN": 41}, "Huang_Rhys_factor": {"HSE06": 8.1, "DD-r²SCAN": 8.0, "HISS": 8.7, "r²SCAN": 6.8}}], "electron_capture": {"reaction": "Si_C–Si_C(+1) + e⁻ → Si_C–Si_C(0)", "centre": "attractive", "energy_released_eV": {"HSE06": 2.19, "DD-r²SCAN": 2.42, "HISS": 2.54, "r²SCAN": 1.96}, "barrier_on_the_curves_eV": {"DD-r²SCAN": "over 2.5", "HISS": "over 2.5"}, "Marcus's_barrier_eV": {"HSE06": 2.29, "DD-r²SCAN": "over 2.5", "HISS": "over 2.5", "r²SCAN": 2.09}, "emitted_light_eV": {"HSE06": 1.81, "DD-r²SCAN": 2.03, "HISS": 2.12, "r²SCAN": 1.62}, "its_width_at_0_K_eV": {"HSE06": 0.35, "DD-r²SCAN": 0.36, "HISS": 0.37, "r²SCAN": 0.34}, "absorbed_light_that_frees_the_carrier_eV": {"HSE06": 2.54, "DD-r²SCAN": 2.77, "HISS": 2.93, "r²SCAN": 2.26}, "doubts_on_the_cross_section": "In HSE06 the capture releases over three times its relaxation energy, where one vibration gives far too little, and other routes usually take over. An attractive centre often captures much faster through its hydrogen-like states.", "direct_multiphonon_cross_section_at_300_K_cm²": {"HSE06": "under 1e-24", "DD-r²SCAN": "under 1e-24", "HISS": "under 1e-24", "r²SCAN": 2.2e-24}, "in_HSE06": {"coupling_eV_per_u½Å": 0.02, "coupling_taken_at": "Si_C–Si_C(0)", "Sommerfeld_factor_at_300_K": 9.5}}, "hole_capture": {"reaction": "Si_C–Si_C(0) + h⁺ → Si_C–Si_C(+1)", "centre": "neutral", "energy_released_eV": {"HSE06": 0.95, "DD-r²SCAN": 1.08, "HISS": 1.14, "r²SCAN": 0.65}, "barrier_rests_on_an_extended_curve_in": "HSE06, DD-r²SCAN and HISS", "Marcus's_barrier_eV": {"HSE06": 0.23, "DD-r²SCAN": 0.35, "HISS": 0.32, "r²SCAN": 0.09}, "emitted_light_eV": {"HSE06": 0.6, "DD-r²SCAN": 0.73, "HISS": 0.75, "r²SCAN": 0.35}, "its_width_at_0_K_eV": {"HSE06": 0.33, "DD-r²SCAN": 0.33, "HISS": 0.35}, "absorbed_light_that_frees_the_carrier_eV": {"HSE06": 1.33, "DD-r²SCAN": 1.47, "HISS": 1.57, "r²SCAN": 0.99}, "direct_multiphonon_cross_section_at_300_K_cm²": {"HSE06": 1.6e-16, "DD-r²SCAN": 2.2e-17, "HISS": 2.7e-17, "r²SCAN": 2.4e-15}, "its_range_among_the_hybrids_in_decades": 0.9, "in_HSE06": {"coupling_eV_per_u½Å": 0.051, "coupling_taken_at": "Si_C–Si_C(+1)", "Sommerfeld_factor_at_300_K": 1.0, "coefficient_at_300_K_cm³_per_s": 1.4e-09, "cross_section_cm²": {"150 K": 1.3e-16, "450 K": 2.2e-16}, "its_activation_energy_near_300_K_eV": 0.02}}, "agreement_between_methods": {"the_level_lies": {"in the gap's lower half": "HSE06, DD-r²SCAN, HISS and r²SCAN"}, "the_lower_barrier_on_the_curves_is": {"the hole's": "HSE06, DD-r²SCAN, HISS and r²SCAN"}, "the_electron's_capture_is": {"inverted": "HSE06, DD-r²SCAN, HISS and r²SCAN"}, "the_hole's_capture_is": {"inverted": "HSE06, DD-r²SCAN, HISS and r²SCAN"}, "range_of_λ_among_the_hybrids_as_percent_of_its_mean": 12}, "atoms_in_HSE06": {"orbital_that_takes_the_carrier": "By Löwdin's projections at x = 0.5 and one k-point, which can make like atoms differ, it has 18% on Si1 (mostly p), 16% on Si6 (mostly p), 15% on Si2 (mostly p) and 8% on Si9 (mostly p), and 6% on the half of the atoms that is furthest from the defect.", "bonds_and_near_distances_that_change_most_Å_from_+1_to_0": ["Si9–Si1 2.236 → 2.153", "Si8–Si2 2.187 → 2.151", "Si7–Si2 2.184 → 2.148", "C1–Si10 1.896 → 1.863", "Si6–C3 1.809 → 1.838", "Si6–C2 1.808 → 1.836"], "columns": "atom | place at x = 0, in Å from the defect's middle | move to x = 1, in Å | moments at x = 0 and 1, in μB", "nearest_atoms": ["Si1 | -0.01 -0.83 -1.18 | 0.00 -0.02 -0.11 | 0.16 0.00", "Si2 | 0.01 0.83 1.18 | 0.00 0.07 0.07 | 0.13 0.00", "Si3 | 0.00 -1.18 1.96 | 0.00 0.04 -0.02 | 0.02 0.00", "Si4 | 1.78 -1.87 -0.53 | -0.03 0.01 -0.01 | 0.01 0.00", "Si5 | -1.78 -1.89 -0.53 | 0.03 0.01 -0.01 | 0.01 0.00", "Si6 | 0.00 1.33 -0.95 | 0.00 -0.07 0.07 | 0.14 0.00", "Si7 | -1.75 1.89 1.94 | 0.00 0.02 0.04 | 0.04 0.00", "Si8 | 1.76 1.90 1.94 | -0.01 0.02 0.04 | 0.04 0.00", "Si9 | -0.01 -0.82 -3.41 | 0.00 -0.06 -0.03 | 0.10 0.00", "C1 | 0.00 -2.65 -3.81 | 0.00 -0.04 -0.06 | 0.05 0.00", "C2 | -1.66 1.91 -1.38 | 0.01 -0.01 0.01 | 0.02 0.00", "C3 | 1.66 1.93 -1.37 | -0.01 -0.01 0.01 | 0.02 0.00", "Si10 | 0.00 -2.65 -5.71 | 0.00 -0.02 -0.02 | 0.01 0.00"]}, "curves_in_HSE06": {"columns": "x | Q in u½Å | the cell's energy in eV above its own minimum, of Si_C–Si_C(+1) | of Si_C–Si_C(0). Brackets mark a point that the curve leaves out, as one charge's electrons are changing their state there or before it, and a dash one that wasn't obtained.", "points": ["-3.17 | -3.99 | 2.608 | 4.478", "-2.32 | -2.92 | 1.399 | 2.951", "-1.52 | -1.91 | 0.599 | 1.753", "-0.73 | -0.92 | 0.140 | 0.855", "0.00 | 0.00 | 0.000 | 0.292", "0.25 | 0.31 | 0.016 | 0.165", "0.50 | 0.63 | 0.065 | 0.074", "0.75 | 0.94 | 0.147 | 0.019", "1.00 | 1.26 | 0.260 | 0.000", "1.69 | 2.12 | 0.732 | 0.144", "2.40 | 3.02 | (1.428) | 0.607", "3.11 | 3.91 | – | 1.408", "3.84 | 4.83 | – | 2.610"]}, "host_crystal": {"primitive_cell_Å": ["3.0779 0.0000 0.0000", "-1.5390 2.6655 0.0000", "0.0000 0.0000 10.0772"], "supercell_matrix": [[0, 4, 0], [2, -1, -1], [-5, -2, 0]], "nearest_image_Å": 12.3, "means_over_directions_in_r²SCAN": {"optical_permittivity": 6.64, "static_permittivity": 10.0, "mean_longitudinal_optical_phonon_meV": 121}, "masses_of_one_band_and_valley_in_HSE06": {"electron": {"density_of_states": 0.35, "harmonic_mean": 0.34}, "hole": {"density_of_states": 1.6, "harmonic_mean": 0.68}}}, "notes_on_the_results": {"notes_with_values_in_HSE06_unless_they_name_another_method": ["This Si_C–Si_C(+1) lies 0.15 eV above the lowest that was found at that charge, which lies on the hexagonal site of C and the hexagonal site of C. The level between the two charges' lowest states, which needs a change of site, is at 1.10 eV from the valence band's edge."]}, "run_times": ["HSE06 relaxation and search for lower electronic states in our DFT code, 4 runs (160 atoms): 18 to 26 s each on one H100.", "HSE06 in our DFT code: both charges' relaxations, the points of both curves, and the searches for lower electronic states (160 atoms): 138 s on one H100.", "HSE06 relaxation of the perfect supercell, and band edges in the primitive cell, in our DFT code (160 atoms): 12 s on one H200.", "HSE06 electron–phonon couplings with the band edges in our DFT code (160 atoms): 103 s on one H100.", "DD-r²SCAN in our DFT code: both charges' relaxations, the points of both curves, and the searches for lower electronic states (160 atoms): 171 s on one H100.", "DD-r²SCAN relaxation of the perfect supercell, and band edges in the primitive cell, in our DFT code (160 atoms): 15 s on one H100.", "HISS in our DFT code: both charges' relaxations, the points of both curves, and the searches for lower electronic states (160 atoms): 215 s on one H100.", "HISS relaxation of the perfect supercell, and band edges in the primitive cell, in our DFT code (160 atoms): 33 s on one H200.", "r²SCAN in our DFT code: both charges' relaxations, the points of both curves, and the searches for lower electronic states (160 atoms): 713 s on 32 vCPUs (AMD EPYC 9755).", "r²SCAN relaxation of the perfect supercell, and band edges in the primitive cell, in our DFT code (160 atoms): 17 s on 32 vCPUs (AMD EPYC)."]}